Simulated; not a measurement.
{"formula": "BiAsS3", "space_group": "Pnma", "property": "Pockels effect", "method": {"name": "the symmetry of the structure as r²SCAN+rVV10 relaxed it, within 0.03 Å", "program": "dft", "known_error": "It is exact for that structure, but the relaxation can lose a weak distortion, and can't find one that the starting structure's symmetry forbids."}, "notes": ["The values leave out spin–orbit coupling.", "The remaining notes are on the crystal's structure and ground state.", "The ground state's two gaps alone don't show whether spin–orbit coupling has inverted the bands.", "Without spin–orbit coupling, the gap in r²SCAN+rVV10 of a compound of Pb, Bi or Po can be far wider than the real one, as it is in PbTe and Bi₂Te₃.", "With spin–orbit coupling a gap in r²SCAN+rVV10 is usually too narrow, unless the bands are inverted, so it needn't be nearer the real one than the gap without."], "structure": {"cell": {"a": 7.889, "b": 9.791, "c": 6.417}, "sites": [["Bi", "4a", 0, 0, 0], ["As", "4c", 0.0192, 0.25, 0.483], ["S", "4c", 0.1103, 0.25, 0.8186], ["S", "8d", 0.1764, 0.0733, 0.3614]], "relaxed_in": "r²SCAN+rVV10", "starting_structure": "a calculated one from the Alexandria database"}, "values": {"largest_r_pm_per_V": 0.0, "largest_n3r_pm_per_V": 0.0, "largest_n3r_over_the_permittivity_along_the_field_pm_per_V": 0.0}, "ground_state": {"method": "r²SCAN+rVV10", "program": "dft", "energy_above_hull_meV_per_atom": 45, "magnetic_order": "none"}, "notes_on_the_results": {"notes": ["It is zero, since the crystal has an inversion centre.", "The remaining notes are on the crystal's structure and ground state.", "The crystal's relaxation began in space group Pna2_1 with 20 atoms in the primitive cell, and ended within 0.03 Å of the higher symmetry of space group Pnma."]}}